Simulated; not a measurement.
{"film": "phosphosilicate glass with one P to eight Si", "gas": "Ne", "method": "Plane-wave PAW DFT in VASP 6.6.1, at Γ, in fixed periodic cells with one neutral molecule or atom of the gas. The learned potential PET-MAD-S 1.6, with D3, proposed the sites and paths, and chose the optimiser's steps. Any structure here was then relaxed on r²SCAN+rVV10's own forces, with a cutoff of 400 eV and VASP's standard PAW datasets for most non-metals. Those settings also gave the vibrations, and leave multiple bonds such as N₂'s about 1% too long. Energies are single points at those structures, with more accurate datasets and a cutoff of 600 eV, in r²SCAN+rVV10, rev-vdW-DF2, PBE0-D3(BJ) and r²SCAN. The last lacks long-range dispersion, and any of them may prefer another site or path than the first's. Spin is assumed to be absent. Energies have no zero-point or thermal term, unless they say so.", "cells": "The film is modelled by 5 periodic cells, with no surface, which were chosen from 12 for a low energy and a wide gap. Each was built from chosen groups, with no dangling bond, by Wooten, Winer and Weaire's bond switching on our own rough springs, at a chosen 2.2 g/cm³, so its chemistry is assumed, and a deposited film has more defects. The learned potential PET-MAD-S 1.6 then relaxed each, with or without a brief anneal, and kept whichever of 50 or more local disturbances lowered it, and r²SCAN+rVV10 relaxed it to zero stress. This case tried 5 of them, with their atoms relaxed again in VASP.", "check_against_measurements": "This case has no verdict of its own. r²SCAN+rVV10's medians, with zero-point energy, were compared with measurements by marks that were set beforehand. For He, Ne, H₂, O₂, Ar and N₂ in plain, melt-quenched amorphous SiO₂ they're 0.07 eV from silica glass's heats of solution on average, and five bind too strongly. That passes the mark of 0.1 eV, but is 64% of their mean size, so it shows little more than that they're small. SiO₂ of ordinary density that was built by bond switching does the same.", "known_errors": "These are in r²SCAN+rVV10, with percentages of the values' mean size. A case's cells scatter by 0.12 eV (33%) on average, as a standard deviation, so a median of five is itself rough. In cells of 22 films, nearly all of light elements, eight k-points, relaxing at the final settings, or single points in a second code (our DFT code) each moved the value by at most 0.006 eV (under 2%) on average, as did eight copies of the cell with one molecule, in the learned potential. A harder search from another seed found a site more than 0.05 eV lower in 1 of 30 cells, by 0.38 eV (57% of that one).", "film_alone": {"atoms_in_a_cell": {"Si": 32, "P": 4, "O": 74}, "density_g_per_cm3": 2.31, "median_gap_at_Γ_eV": {"r²SCAN+rVV10": 5.77, "rev-vdW-DF2": 5.05, "PBE0-D3(BJ)": 7.79, "r²SCAN": 5.9}}, "definitions": "A cell's energy of solution is that of moving one molecule or atom from the vacuum to the lowest site found in that cell, and is negative where it binds. The gas has to stay whole, with no new covalent bond, though it may bind to a metal's ion, and H₂O, NH₃, HF and H₂ to any cation. The potential relaxed it from dozens of starts in each cell, and r²SCAN+rVV10 from the lowest few of those. A real film also has rare sites that cells so small lack, which could hold the first of a gas more tightly. The gas's vibrations are harmonic, with the film held. One whose force constant is negative or under 0.05 eV/Å² is listed as soft, and is raised to that wherever it's used. The film's strain energy is that of its atoms as they stand, with the gas taken away, minus the relaxed film's. Two of the film's atoms count as bonded up to 0.33 Å beyond their covalent radii's sum, but not a metal to a metal, Si or Ge, nor two cations that only share an edge. A bond is listed as broken or made only if their distance also changes by more than 0.5 Å.", "cells_with_a_value": 5, "median_energy_of_solution_eV": {"r²SCAN+rVV10": -0.16, "rev-vdW-DF2": -0.1, "PBE0-D3(BJ)": -0.08, "r²SCAN": -0.06}, "methods_with_dispersion_agree": {"on_the_sign": true, "spread_eV": 0.08, "as_a_percent_of_r²SCAN+rVV10's": 50}, "r²SCAN+rVV10's_median_with_the_gas's_zero-point_energy_eV": -0.15, "by_cell": {"cell 1": {"energy_above_the_free_gas_eV": {"r²SCAN+rVV10": -0.16, "rev-vdW-DF2": -0.1, "PBE0-D3(BJ)": -0.08, "r²SCAN": -0.06}, "r²SCAN+rVV10": {"zero-point_energy_above_the_free_gas's_eV": 0.01, "gas's_wavenumbers_per_cm": [30, 60, 90], "nearest_contacts_Å": "Ne···O 2.94, Ne···O 3.04, Ne···O 3.04, Ne···O 3.04, Ne···O 3.09, Ne···O 3.21", "gas's_Bader_charge": -0.02, "from_its_centre_to_the_untouched_film's_nearest_atom_Å": 2.93, "film's_largest_move_Å": "O 0.01", "film's_strain_energy_eV": 0.0, "film's_bonds_changed": "none", "film's_atoms_within_4_Å_of_that_centre": "O 0.10 -1.17 2.69; O 1.01 0.00 -2.86; O -2.28 -0.79 1.85; O 0.81 2.86 -0.63; O 0.36 -2.30 -2.04; O 0.68 2.43 2.00; O -1.27 1.41 -2.59; Si 0.13 3.33 0.76; Si 1.61 -1.49 -2.64; O 3.39 -0.47 0.62; O -1.48 3.08 0.76; O 2.88 -1.49 -1.65; Si 0.09 1.17 -3.47; Si -1.44 -1.15 3.17; Si -0.37 -3.45 -1.22; O -1.92 -2.98 -1.00; O 0.38 -3.73 0.18; Si 2.04 1.94 2.71; Si 1.45 -1.02 3.55; O 1.93 0.52 3.46"}}, "cell 2": {"energy_above_the_free_gas_eV": {"r²SCAN+rVV10": -0.15, "rev-vdW-DF2": -0.11, "PBE0-D3(BJ)": -0.09, "r²SCAN": -0.06}, "r²SCAN+rVV10": {"zero-point_energy_above_the_free_gas's_eV": 0.01, "gas's_wavenumbers_per_cm": [40, 40, 60], "nearest_contacts_Å": "Ne···O 3.09, Ne···O 3.13, Ne···O 3.14, Ne···O 3.18, Ne···O 3.18, Ne···O 3.20", "gas's_Bader_charge": -0.01, "from_its_centre_to_the_untouched_film's_nearest_atom_Å": 3.08, "film's_largest_move_Å": "O 0.01", "film's_strain_energy_eV": 0.0, "film's_bonds_changed": "none", "film's_atoms_within_4_Å_of_that_centre": "O -2.28 -2.06 0.31; O -3.04 0.40 -0.66; O 1.73 2.45 -0.92; O -0.34 -2.81 -1.45; O 2.05 0.73 2.33; O -0.84 2.82 -1.25; O 2.14 0.31 -2.44; O -0.47 1.26 2.98; Si -1.52 -3.28 -0.43; Si 1.05 1.84 3.00; Si 2.73 1.73 -1.95; Si 0.59 3.57 -1.20; Si -0.50 -2.39 -3.02; O -1.84 -1.47 -3.13; O 0.78 -1.59 -3.55"}}, "cell 3": {"energy_above_the_free_gas_eV": {"r²SCAN+rVV10": -0.16, "rev-vdW-DF2": -0.09, "PBE0-D3(BJ)": -0.07, "r²SCAN": -0.06}, "r²SCAN+rVV10": {"zero-point_energy_above_the_free_gas's_eV": 0.01, "gas's_wavenumbers_per_cm": [40, 70, 90], "nearest_contacts_Å": "Ne···O 2.96, Ne···O 3.00, Ne···O 3.03, Ne···O 3.05, Ne···O 3.13, Ne···O 3.15", "gas's_Bader_charge": -0.02, "from_its_centre_to_the_untouched_film's_nearest_atom_Å": 2.95, "film's_largest_move_Å": "O 0.01", "film's_strain_energy_eV": 0.0, "film's_bonds_changed": "none", "film's_atoms_within_4_Å_of_that_centre": "O 0.28 -2.84 0.76; O 0.98 2.83 -0.14; O -1.42 2.48 -0.99; O -2.13 -1.89 1.09; O -0.55 0.08 3.08; O 1.29 -0.14 -2.87; O 1.16 -2.39 -1.80; O 2.79 1.31 1.13; O -0.89 -1.43 -2.86; P 0.67 -1.46 -2.95; Si 1.78 2.57 1.22; O 0.79 2.19 2.46; P -0.40 1.52 3.19; Si 0.99 -3.45 -0.58; Si -1.16 -3.14 1.45; Si -0.24 3.57 -0.87; O -2.13 0.88 -2.92; O 2.39 -0.78 2.75; O -3.30 0.46 1.85; Si -2.62 2.04 -1.94; O -1.62 2.34 2.63"}}, "cell 4": {"energy_above_the_free_gas_eV": {"r²SCAN+rVV10": -0.16, "rev-vdW-DF2": -0.08, "PBE0-D3(BJ)": -0.07, "r²SCAN": -0.06}, "r²SCAN+rVV10": {"zero-point_energy_above_the_free_gas's_eV": 0.01, "gas's_wavenumbers_per_cm": [50, 70, 90], "nearest_contacts_Å": "Ne···O 2.97, Ne···O 2.97, Ne···O 3.07, Ne···O 3.07, Ne···O 3.08, Ne···O 3.08", "gas's_Bader_charge": -0.02, "from_its_centre_to_the_untouched_film's_nearest_atom_Å": 2.96, "film's_largest_move_Å": "O 0.02", "film's_strain_energy_eV": 0.0, "film's_bonds_changed": "none", "film's_atoms_within_4_Å_of_that_centre": "O -2.04 2.10 -0.49; O 0.82 -1.96 -2.08; O -3.04 -0.28 -0.28; O 3.01 0.59 -0.18; O -0.33 0.83 2.94; O 1.00 -2.88 0.41; O 1.97 1.31 2.11; O 0.05 2.85 1.46; P 0.60 1.99 2.50; Si 0.34 -3.10 -1.07; O -1.26 -2.93 -0.91; O 0.48 -1.66 2.84; Si 0.37 -2.99 1.90; Si -3.43 1.28 -0.45; Si 3.16 1.64 1.02; O 2.57 -0.12 -2.68; Si -0.50 -0.65 3.63; O -1.21 -3.32 1.69; Si 3.67 0.11 -1.54; Si 1.88 -1.50 -3.18"}}, "cell 5": {"energy_above_the_free_gas_eV": {"r²SCAN+rVV10": -0.15, "rev-vdW-DF2": -0.11, "PBE0-D3(BJ)": -0.09, "r²SCAN": -0.06}, "r²SCAN+rVV10": {"zero-point_energy_above_the_free_gas's_eV": 0.01, "gas's_wavenumbers_per_cm": ["soft", 50, 60], "nearest_contacts_Å": "Ne···O 2.96, Ne···O 3.07, Ne···O 3.09, Ne···O 3.11, Ne···O 3.43, Ne···O 3.44", "gas's_Bader_charge": -0.01, "from_its_centre_to_the_untouched_film's_nearest_atom_Å": 2.96, "film's_largest_move_Å": "O 0.02", "film's_strain_energy_eV": 0.0, "film's_bonds_changed": "none", "film's_atoms_within_4_Å_of_that_centre": "O 0.68 -2.29 -1.75; O 0.46 2.32 -1.96; O -1.63 -1.99 1.71; O 2.45 1.08 1.58; O -2.17 2.09 -1.65; O -0.80 -0.40 3.32; O -2.70 -2.21 -0.51; O 0.87 3.18 1.33; O -1.62 -1.56 -2.77; Si 2.32 2.56 0.99; O 2.49 2.59 -0.61; Si -0.11 -1.93 -3.11; P 2.04 2.26 -2.06; P -0.83 -1.94 3.03; Si -0.99 2.35 -2.72; O 2.62 1.02 -2.54; O 0.64 -0.65 -3.80; O 2.98 -1.47 2.09; Si 2.86 0.00 2.73; O 0.48 -2.59 3.01"}}}, "run_times": ["r²SCAN+rVV10 relaxation and vibrations of the free gas, in VASP (1 atoms): 50 s on 16 vCPUs (AMD EPYC).", "single points in r²SCAN+rVV10, then rev-vdW-DF2, then r²SCAN, then PBE0-D3(BJ), in VASP, 16 runs (1 to 111 atoms): 209 to 2,184 s each on 16 vCPUs (AMD EPYC, Intel Xeon).", "r²SCAN+rVV10 relaxation of the film alone, in VASP, 6 runs (110 atoms): 235 to 526 s each on 16 vCPUs (AMD EPYC, Intel Xeon).", "the search for sites and paths with the learned potential PET-MAD-S 1.6, 5 runs (111 atoms): 1,059 to 2,750 s each on 16 vCPUs (AMD EPYC).", "r²SCAN+rVV10 relaxation of the gas at a site, in VASP, 20 runs (111 atoms): 150 to 1,398 s each on 16 vCPUs (AMD EPYC, Intel Xeon).", "r²SCAN+rVV10 search for the saddle at a top, in VASP, 17 runs (111 atoms): 293 to 990 s each on 16 vCPUs (AMD EPYC, Intel Xeon).", "r²SCAN+rVV10 relaxations from both sides of the highest top, in VASP, 5 runs (111 atoms): 1,060 to 2,199 s each on 16 vCPUs (AMD EPYC).", "single points in r²SCAN+rVV10, in VASP, 10 runs (110 atoms): 247 to 783 s each on 16 vCPUs (AMD EPYC, Intel Xeon).", "r²SCAN+rVV10 vibrations of the gas in the held film, in VASP, 10 runs (111 atoms): 327 to 704 s each on 16 vCPUs (AMD EPYC, Intel Xeon)."]}